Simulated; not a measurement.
{"formula": "CoCrWO6", "space_group": "P4_2nm", "property": "magnetic ordering temperature, exchange couplings and magnons", "method": {"name": "r²SCAN+U (U = 2.3 eV on Co, 1 eV on Cr and 3 eV on W) fit to collinear orders' energies, with a classical Monte Carlo", "program": "The DFT code and UppASD 6.0.2", "known_error": "On oxides and fluorides with a U it was mostly too low, and came within a quarter of the measured ordering temperature for 7 of 9 in our first test but only 1 of 11 in a second, where it gave 0.1 to 2 times the measured one, and it was far too high for a ferromagnetic iodide."}, "notes": ["The couplings are from the energies of collinear orders, with the relaxed crystal held. 14 runs were made, in cells of up to 36 atoms. The k-meshes have 24 to 75 points.", "The model leaves out anisotropy, which can hold a collinear order against a small gain.", "The Curie–Weiss temperature is much rougher than an ordering temperature, and can have the wrong sign where couplings compete.", "A coupling's neighbours are the number of such pairs that an atom of its first site has, on average.", "With the same couplings, quantum spins S would have mean-field and Curie–Weiss temperatures (S + 1)/S times as large as these classical ones.", "With a U the couplings and magnons may still be too strong. Classical spins order too low, which can hide that in the temperature.", "The values leave out spin–orbit coupling.", "The remaining notes are on the crystal's structure and ground state.", "In our tests on oxides, the gap in r²SCAN with a U missed measured ones by 0.5 eV on average, and was about as often too wide as too narrow.", "r²SCAN+U can choose the wrong magnetic order, or give one to a crystal that really has none."], "caution": "Some of these results are doubtful; see the notes after them.", "values": {"neel_temperature_K": null, "mean_field_temperature_K": null, "curie_weiss_temperature_K": -14, "model_keeps_the_order": false, "magnon_bandwidth_meV": null, "mean_spins_with_what_they_induce_μB": {"Cr": 3.0}, "chief_couplings": [{"pair": "Cr–Cr", "distance_Å": 4.53, "neighbours": 4, "spins": "parallel", "J_meV": 0.15}, {"pair": "Cr–Cr", "distance_Å": 5.44, "neighbours": 4, "spins": "opposed", "J_meV": -0.45}, {"pair": "Cr–Cr", "distance_Å": 5.44, "neighbours": 4, "spins": "opposed", "J_meV": 0.07}, {"pair": "Cr–Cr", "distance_Å": 6.41, "neighbours": 2, "spins": "parallel", "J_meV": -1.37}, {"pair": "Cr–Cr", "distance_Å": 8.79, "neighbours": 2, "spins": "parallel", "J_meV": -0.01}]}, "structure": {"cell": {"a": 4.535, "c": 8.787}, "sites": [["Co", "2a", 0, 0, 0], ["Cr", "2a", 0, 0, 0.3312], ["W", "2a", 0, 0, 0.6637], ["O", "4c", 0.1922, 0.1922, 0.8307], ["O", "4c", 0.1971, 0.1971, 0.1628], ["O", "4c", 0.2006, 0.2006, 0.5061]], "relaxed_in": "r²SCAN+U (U = 2.3 eV on Co, 1 eV on Cr and 3 eV on W)", "starting_structure": "a calculated one from the Alexandria database"}, "ground_state": {"method": "r²SCAN+U", "program": "dft", "energy_above_hull_meV_per_atom": 50, "magnetic_order": "antiferromagnetic"}, "notes_on_the_results": {"notes": ["These values belong to the calculated collinear order, which may well not be the real one, and another order would have others. With no atom moved, an order that alternates from cell to cell lies 5.8 meV per Cr lower than the order that the search found.", "They are fitted to E = −Σ J e·e over pairs of unit vectors, so a positive J favours parallel spins. There are 5 couplings, out to 8.8 Å, which take in those of longer bonds. The fit has no separate term for 3 bonds within that reach, the shortest at 6.41 Å, so their couplings are either missing or taken in by others. The fit misses the energies by 0.00 meV per spin, where those energies span 4.1 meV per spin. One of the orders lies 1.7 meV per spin below the calculated order.", "All of one atom's couplings add up to: Cr −0.62 meV. In such a sum each counts as positive where it favours this order. In the model, parallel spins lie 1.5 meV per spin above this order, with the structure held.", "Cooled in UppASD, the model ends in a spiral or canted state, 1.8 meV per spin below this order. In that state the Cr–Cr pairs at 5.44 Å that are opposed in this order have a mean cosine of 0.00, and the Cr–Cr pairs at 6.41 Å that are parallel in this order have a mean cosine of −0.94.", "In a classical Monte Carlo (UppASD) the cooled state orders at 2.3 K, against 11 K in mean field. Since that state isn't the collinear order that was calculated, neither of its temperatures is given as a value."]}, "run_times": {"this_property": ["r²SCAN+U single point, 9 runs (spin-polarised): from 29 s (18 atoms, 75 k-points) to 67 s (36 atoms, 32 k-points) on 4 vCPUs (AMD EPYC), summing to 7.7 min.", "r²SCAN+U single point, 5 runs (36 atoms, spin-polarised): from 26 s (24 k-points) to 37 s (36 k-points) on 16 vCPUs, summing to 2.7 min.", "UppASD, classical Heisenberg Monte Carlo temperature scan with the model's ground state (2 spins and 16 couplings per cell, supercells of some thousands of spins): 73 s on 16 vCPUs (AMD EPYC).", "Together these used 93 vCPU-minutes."]}}